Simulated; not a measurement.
{"formula": "Ca6Sn2NSe", "space_group": "Fm-3m", "property": "optical response and colour of a metal", "method": {"name": "r²SCAN+rVV10", "program": "dft", "known_error": "In our tests on 21 metals, its reflectance near 633 nm missed the measured one by 4 percentage points in the median, but by 19 to 28 in copper, TiN and AuAl₂, and in an earlier test by 38 in VN."}, "notes": ["The spectrum is that of independent particles, without local fields or spin–orbit coupling. The free electrons' damping isn't calculated, but taken as 0.1 eV. The transitions between bands are smeared by 0.1 eV, and their lifetimes, which would smooth peaks and dips, are left out.", "A reflectance is a flat surface's at normal incidence, and the colour is that of its mirror reflection in daylight. They and ε are means over polarisations. The film is free-standing and has that mean ε, and the sunlight is AM1.5G. The sphere is far smaller than the wavelength, and a value for a range is a mean over photon energy. The dip is the lowest clear local minimum from 390 to 750 nm, and its place is only rough.", "The lowest plasmon is taken as the first energy at which ε₁ rises through zero with an ε₂ under 2, or under 5 if that zero is sharp. The strongest peak of energy loss can lie far higher."], "values": {"unscreened_plasma_energy_of_free_electrons_eV": 2.55, "lowest_plasmon_eV": 5.88, "interband_onset_eV": null, "reflectance_percent": {"450 nm": 35, "550 nm": 40, "633 nm": 33, "650 nm": 32}, "permittivity_at_633_nm": {"ε1": 13, "ε2": 3.8}, "dip_in_reflectance": {"wavelength_nm": 480, "reflectance_percent": 30}, "interband_ε2": {"0.5 eV": 10, "0.75 eV": 4.4, "1 eV": 2.6, "1.25 eV": 1.3, "1.5 eV": 0.62, "2 eV": 4.6, "3 eV": 12, "5 eV": 4.6}, "colour_CIELAB": {"L*": 68, "a*": -5, "b*": 4, "C*": 6}, "sunlight_absorbed_by_an_opaque_piece_percent": 68, "daylight_through_a_10_nm_film_percent": 39, "absorption_of_a_small_sphere_in_water_um2_per_um3": {"400 to 700 nm": 9.1, "700 to 1350 nm": 5.1}, "mean_interband_ε2_from_800_to_2500_nm": 3.1}, "structure": {"cell": {"a": 10.256}, "sites": [["Ca", "24e", 0.2312, 0, 0], ["Sn", "8c", 0.25, 0.25, 0.25], ["N", "4a", 0, 0, 0], ["Se", "4b", 0.5, 0.5, 0.5]], "relaxed_in": "r²SCAN+rVV10", "starting_structure": "a calculated one from the Alexandria database"}, "ground_state": {"method": "r²SCAN+rVV10", "program": "dft", "energy_above_hull_meV_per_atom": 76, "magnetic_order": "none"}, "notes_on_the_results": {"notes": ["The mean ε₁ first rises through zero at 0.98 eV, but with an ε₂ of 3.4 that is too damped to count as a plasmon. With such a loss a zero counts only if its width is under a fifth of its energy, and this one's width is 0.41 eV. The lowest zero that is sharp, or has little loss, is the plasmon at 5.88 eV.", "Up to 8 eV, the mean ε₂ of the transitions between bands has local peaks of 12 at 2.3 eV, 17 at 3.6 eV, 4.3 at 6.2 eV and 3.1 at 7.6 eV. It is already over 1 at 0.3 eV, the lowest energy that is looked at, so no onset is given. But it falls under 1 higher up. Counting only energies below 5 eV, it stays there longest from 1.33 eV, and that stretch ends at 1.73 eV. A clear window, in which it stays under 1 just above the plasmon, is looked for only where the plasmon lies under 5 eV.", "Between 0.5 and 5 eV, a small sphere of it in water absorbs with its most prominent peak at 0.87 eV, where its cross-section for each volume is 20 μm² per μm³ and ε is −2.3 + 4.3i. By 5 eV that cross-section has risen further, to 96. The sphere's plasmon needs ε₁ near −3.5 and a small ε₂."]}, "run_times": {"this_property": ["r²SCAN+rVV10 single point with independent-particle optics (10 atoms, 6×6×6 k-mesh, 159 bands, k·p interpolation between the k-points): 43 s on 4 vCPUs (AMD EPYC)."]}}